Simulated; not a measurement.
{"series": "Guests making the same hops into vacancies of amorphous Ta₃₆Si₁₄N₅₀, in which only the guest changes", "guest": "Hf", "host": "amorphous Ta₃₆Si₁₄N₅₀", "what": "One Hf atom on a site of Ta, hopping into a vacancy of that site's element beside it. A real glass needn't diffuse by vacancies, which can close up, above all when it's warm.", "method": "Plane-wave PAW DFT in our DFT code, in neutral cells at the host's own lattice, with a Gaussian smearing of 0.1 eV and no vibrational terms. r²SCAN relaxed the atoms to about 0.025 eV/Å, and ran climbing-image elastic bands to 0.06, at the one k-point (¼, ¼, ¼) and without the program's default test that a top has only one unstable direction. Its energies are single points with a search for lower electronic states, on a shifted 2×2×2 mesh, with a smooth cutoff centred on 510 eV, and are extrapolated to no smearing. PBEsol and RPBE have the same structures, scaled to the host's volume in that functional, with no relaxation or search of their own, so a very low barrier can come out negative. They start from r²SCAN's state, or for a foreign guest from V to Ni afresh, with a moment on it.", "search": "The learned potential PET-MAD-S 1.6 tried 24 random vacancies, each with up to three of its nearest like atoms. 20 stayed open at both ends of a hop with a barrier, and each took its easiest such hop. r²SCAN ran 12 of them for the host's own atom, and these are among those that it confirmed. So they aren't a fair sample of all its sites, and probably favour that atom over a guest. A guest starts from that atom's band. The potential also relaxed three bowed paths for it, and r²SCAN ran the lowest that went another way, if that was about as low. Other neighbours' hops, and the vacancy's way back round the guest, weren't tried.", "definitions": "The substitution energy is that of exchanging a host atom for the guest, with both elements as reservoirs. It and the binding count from any lower state to which the host relaxed once its atom was put back (host_settled_by_eV). A vacancy's formation energy is against its own element too. The binding is positive where the guest makes the vacancy cheaper to form. The barrier is the path's top over its start. The activation over the host's own atom is the guest's barrier, less that atom's on the same hop and less the binding. An element's reference is its crystal, relaxed in each functional: hexagonal close-packed Hf; body-centred cubic Ta. A rate is (kT/h) exp(−barrier/kT), with that prefactor assumed, for a guest that is already at the start. It ignores the hop back, and so is no rate of diffusion. Neighbours lie within 0.45 Å of the sum of the two covalent radii. Charges and volumes are Bader's, and are null where the program warned of unstable basins at or beside the guest, and for Be, whose charges proved erratic. Moments are Hirshfeld's, and in a host that is otherwise no magnet a small one on the cell alone may be an artefact. atoms_near lists those within 3.6 Å of the guest, by their x, y and z from it in Å. band is at the one k-point, and gives each image's distance of the guest from its start in Å, and its energy in eV. Of the other bands, an unfinished one was usually stopped as too high, so its top is no saddle, and one to no well ends under 0.05 eV below its top. band's_warnings are the program's own codes. estimated_change_at_a_relaxed_volume_eV comes from the pressures and the bulk modulus, and isn't included in any value.", "lab_check": "This sort of host hasn't been checked. In metallic glasses, changes between guests in the main method's mean activation over the host's own atom missed those in measured activation energies of diffusion by 105% of their size.", "known_errors": "Sites differ, and one guest's barriers in one host scatter by a median 60% of their mean. A missed path leaves a barrier too high. Twice as many bowed paths from another seed moved 48 barriers by a mean of 0.000 eV (0.0% of their mean size). Going from the one k-point to the mesh moved 1309 barriers of voids and vacancies by a mean of 0.05 eV (5% of their mean size), and a 3×3×3 mesh then moved 16 voids' barriers by a mean of 0.02 eV (1% of their mean size). VASP's r²SCAN, on the same structures, differed from 23 barriers by a mean of 0.005 eV (0.5% of their mean size). The test of a top's order left 13 voids' barriers unchanged, 12 of them in metallic glasses. Three more, in trial cells of nitrides, gave no comparison, as the repeat found a lower start. No larger cell was tried.", "the_host": {"cells": "3 periodic cells with no surface, chosen from four or five for a low energy and no strong Bragg peak, though so small a cell can be partly ordered or demixed. Learned potentials quenched them from the melt (NEP89, under 1 GPa, at about 500 K/ps; PET-MAD-S 1.6 at about 200 K/ps), with springs to keep hot anions from pairing. The learned PET-MAD-S 1.6 annealed each briefly and kept whichever of 320 or more local disturbances, swaps of unlike atoms among them, lowered it, and r²SCAN relaxed it to about zero stress. Such a glass can still settle further, and a deposited film can be more porous, less pure or crystalline.", "atoms_in_a_cell": {"N": 56, "Si": 16, "Ta": 40}, "in_r²SCAN_without_spin": {"density_g_cm3": 10.23, "one_cell's_rough_bulk_modulus_GPa": 190, "states_at_the_Fermi_level_per_eV_and_atom": 0.2}}, "over_the_hops": {"on_Ta_sites": {"substitution_energy_eV": {"count": 1, "mean": {"r²SCAN": -0.73, "PBEsol": -0.62, "RPBE": -0.63}, "methods'_agreement_beyond_0.05_eV": {"on_each_member's_sign": {"agree": 1, "disagree": 0}}}, "binding_to_the_vacancy_eV": {"count": 1, "mean": {"r²SCAN": 0.51, "PBEsol": 0.51, "RPBE": 0.48}, "methods'_agreement_beyond_0.05_eV": {"on_each_member's_sign": {"agree": 1, "disagree": 0}}}, "barrier_eV": {"count": 1, "mean": {"r²SCAN": 0.5, "PBEsol": 0.48, "RPBE": 0.52}, "methods'_agreement_beyond_0.05_eV": {"on_each_member's_sign": {"agree": 1, "disagree": 0}}}, "activation_over_the_host's_own_atom_eV": {"count": 1, "mean": {"r²SCAN": -1.01, "PBEsol": -1.02, "RPBE": -0.98}, "methods'_agreement_beyond_0.05_eV": {"on_each_member's_sign": {"agree": 1, "disagree": 0}}}}}, "hops": [{"hop": 1, "cell": 2, "between_sites_of": "Ta", "barrier_eV": {"r²SCAN": 0.5, "PBEsol": 0.48, "RPBE": 0.52}, "end_over_start_eV": {"r²SCAN": -1.25, "PBEsol": -1.02, "RPBE": -1.14}, "substitution_energy_eV": {"r²SCAN": -0.73, "PBEsol": -0.62, "RPBE": -0.63}, "binding_to_the_vacancy_eV": {"r²SCAN": 0.51, "PBEsol": 0.51, "RPBE": 0.48}, "activation_over_the_host's_own_atom_eV": {"r²SCAN": -1.01, "PBEsol": -1.02, "RPBE": -0.98}, "barrier_of_the_host's_own_atom_eV": {"r²SCAN": 1.01, "PBEsol": 0.99, "RPBE": 1.01}, "vacancy's_formation_energy_with_no_guest_eV": {"r²SCAN": 2.25, "PBEsol": 2.56, "RPBE": 1.8}, "log10_of_the_hop's_rate_per_s": {"100 °C": {"r²SCAN": 6.1, "PBEsol": 6.5, "RPBE": 5.9, "spread": 0.6}, "400 °C": {"r²SCAN": 9.4, "PBEsol": 9.6, "RPBE": 9.3, "spread": 0.3}}, "in_r²SCAN": {"with_no_vacancy": {"distance_from_the_site_Å": 0.1, "neighbours": {"N": {"count": 5, "shortest_Å": 2.06, "mean_Å": 2.15}, "Si": {"count": 1, "shortest_Å": 3.15, "mean_Å": 3.15}, "Ta": {"count": 9, "shortest_Å": 2.92, "mean_Å": 3.23}}, "charge_e": 2.08, "volume_Å³": 11.0, "moment_μB": 0.1, "cell's_moment_μB": 0.3}, "at_the_start": {"neighbours": {"N": {"count": 5, "shortest_Å": 2.06, "mean_Å": 2.22}, "Si": {"count": 2, "shortest_Å": 3.08, "mean_Å": 3.19}, "Ta": {"count": 9, "shortest_Å": 2.98, "mean_Å": 3.38}}, "charge_e": 2.16, "volume_Å³": 11.9, "moment_μB": 0.0, "atoms_near": "N -1.31 -1.29 -0.92; N -1.28 0.97 1.32; N 1.18 -1.44 0.98; N -0.71 1.42 -1.65; N 1.19 -0.70 -2.14; Ta 2.08 1.97 0.82; Si 0.39 -2.93 0.89; Ta -2.37 0.22 -2.00; Ta 2.68 0.62 -1.64; Ta -0.20 -2.06 -2.52; Ta 2.70 -0.58 1.74; N 0.40 3.05 1.17; Si -1.34 2.72 1.32; Ta -3.15 0.47 1.00; N -0.98 -2.63 1.89; N 2.03 2.55 -1.19; N 1.66 0.68 2.98; N 0.40 -3.41 -0.77"}, "at_the_top": {"neighbours": {"N": {"count": 4, "shortest_Å": 2.08, "mean_Å": 2.19}, "Si": {"count": 1, "shortest_Å": 2.81, "mean_Å": 2.81}, "Ta": {"count": 8, "shortest_Å": 3.17, "mean_Å": 3.47}}, "charge_e": 2.2, "volume_Å³": 13.1, "moment_μB": 0.1, "cell's_moment_μB": 0.8, "atoms_near": "N -1.00 -0.97 -1.55; N -1.22 1.36 1.01; N 1.64 -1.29 0.39; N -0.65 -2.09 1.18; Si 0.71 -2.71 0.25; N -0.51 1.79 -2.24; N 1.83 1.01 2.29; Ta 2.20 2.26 0.24; Ta -3.05 0.87 0.40; Ta 3.02 -0.22 1.09; N 1.45 -0.41 -2.85; Ta -2.08 0.62 -2.54; Si -1.19 3.10 0.70; N 0.52 3.37 0.49; N 0.67 -3.10 -1.42; Ta 0.04 -1.71 -3.15; Ta -2.73 -1.92 -1.32"}, "moving_most_across_the_top": "the guest", "at_the_end": {"neighbours": {"N": {"count": 5, "shortest_Å": 2.04, "mean_Å": 2.14}, "Si": {"count": 2, "shortest_Å": 2.87, "mean_Å": 2.87}, "Ta": {"count": 6, "shortest_Å": 3.19, "mean_Å": 3.39}}, "charge_e": 2.35, "volume_Å³": 11.7, "moment_μB": 0.0}, "jump_Å": 2.25, "neighbours_left_behind": 10, "other_atoms_that_moved_over_1_Å": [], "band": [[0.0, 0.0], [0.1, 0.04], [0.4, 0.32], [0.7, 0.51], [1.2, 0.24], [1.6, -0.07], [2.0, -0.71], [2.2, -1.17], [2.2, -1.27]], "moved_with_spin": false, "rise_in_the_cell's_pressure_from_start_to_top_GPa": -0.36, "estimated_change_at_a_relaxed_volume_eV": {"barrier": 0.0}}}], "run_times": ["r²SCAN relaxations and elastic bands in our DFT code, for a hop into a vacancy (111 atoms): 35 s on one H200.", "searches for lower electronic states, and single points in r²SCAN, PBEsol and RPBE, in our DFT code, 3 runs (111 to 112 atoms): 42 to 115 s each on one H200.", "a search for paths on the learned potential PET-MAD-S 1.6 (111 atoms): 481 s on 4 vCPUs (Intel Xeon).", "r²SCAN relaxations and elastic bands in our DFT code, for a hop into a vacancy (111 atoms): 496 s on 16 vCPUs (Intel Xeon 6975P-C).", "searches for lower electronic states, and single points in r²SCAN, PBEsol and RPBE, in our DFT code, 2 runs (111 to 112 atoms): 1,906 to 8,450 s each on 16 vCPUs (AMD EPYC 9755, Intel Xeon 6975P-C).", "r²SCAN relaxations in our DFT code, of a guest on the host's site (112 atoms): 360 s on 8 vCPUs (Intel Xeon).", "r²SCAN relaxation of an element's crystal in our DFT code, 2 runs (1 to 2 atoms): 11 to 15 s each on 8 vCPUs (AMD EPYC).", "PBEsol relaxation of an element's crystal in our DFT code, 2 runs (1 to 2 atoms): 8 to 10 s each on 8 vCPUs (AMD EPYC).", "RPBE relaxation of an element's crystal in our DFT code, 2 runs (1 to 2 atoms): 9 to 11 s each on 8 vCPUs (AMD EPYC).", "searches for lower electronic states, and single points in r²SCAN, PBEsol and RPBE, in our DFT code (112 atoms): 43 s on one H100."]}